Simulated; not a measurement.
{"formula": "SrBi2Ta2O9", "space_group": "Cmc2_1", "property": "point defect", "of": {"defect": "La on Sr's site"}, "method": {"name": "HSE06 supercell at one k-point, with the atoms relaxed from where r²SCAN left them after a search in PBEsol, and corrected for its size, with r²SCAN's changes of energy in a larger supercell of 252 atoms", "program": "VASP 6.6.1, with our DFT code for the band gap and the permittivities, and pydefect 0.10.1 for the correction", "known_error": "Twenty donors' levels were 0.13 eV from measured ones on average, but the eight deeper than 0.1 eV were 0.3 off and the worst 1.2; those tests had no larger supercell and no relaxation in the hybrid."}, "notes": ["Charges from +1 to −1 were calculated, in a supercell of 112 atoms whose images lie 11.1 Å apart. There, at one mean-value k-point, away from Γ, VASP relaxed 17 defect structures with PBEsol, and then, with r²SCAN, the best at each charge that the defect held. A relaxation stops, often at its first step in the second functional, once it is predicted to gain under 4 meV more in the first or 8 meV in the second, and that gain is counted. One that runs out of steps may have up to 50 meV left. The size correction (after Kumagai and Oba) uses a static permittivity of 66 to 86 by axis.", "Where La has a partly filled d or f shell, its levels are less sure, since its starting structures and spins are r²SCAN's, and a hybrid too can misplace such a shell.", "A DX centre isn't ruled out, since the search has missed that deep state of charge −1 in other such donors. Only the nearest neighbours are listed, so longer bonds may be left out."], "caution": "Some of these results are doubtful; see the notes after them.", "values": {"host_band_gap_eV": 3.77, "stable_charges": [1, 0], "transition_levels": [{"charges": "+1/0", "above_valence_band_eV": 3.77, "below_conduction_band_eV": 0.0, "kind": "shallow donor"}]}, "structure": {"cell": {"a": 25.136, "b": 5.553, "c": 5.558}, "sites": [["Sr", "4a", 0, 0.2479, 0], ["Bi", "8b", 0.1999, 0.2819, 0.0865], ["Ta", "8b", 0.0833, 0.2521, 0.4971], ["O", "4a", 0, 0.2068, 0.4828], ["O", "8b", 0.0675, 0.491, 0.7453], ["O", "8b", 0.0836, 0.0132, 0.2252], ["O", "8b", 0.1567, 0.317, 0.4772], ["O", "8b", 0.2502, 0.0203, 0.2954]], "relaxed_in": "r²SCAN", "starting_structure": "a measured one from the Crystallography Open Database"}, "ground_state": {"method": "r²SCAN", "program": "our DFT code", "energy_above_hull_meV_per_atom": 0, "magnetic_order": "none"}, "notes_on_the_results": {"notes": ["VASP then relaxed the perfect cell and two of the defect's structures in HSE06, on the same lattice. The perfect cell's atoms moved by up to 0.05 Å, which gained 0.14 eV, and the defect's structures were given the same moves beforehand. The valence-band top is the perfect cell's highest level, moved by r²SCAN's step from its k-point to the true top. The gap of 3.77 eV is HSE06's by our DFT code on r²SCAN's structure, plus the 0.02 eV by which relaxing widened it at the cell's k-point. These values leave out spin–orbit coupling, which narrows the ground state's gap by 0.02 eV.", "With r²SCAN, VASP also relaxed the states that are stable or nearly so in a larger supercell, of 252 atoms whose images lie 15.1 Å apart, and corrected them likewise. That changed their energies by −0.01 eV at +1. HSE06 wasn't run in that cell, and its energies at those charges are given the same changes.", "As the Fermi level rises through the gap, the defect's charge goes from +1 to 0. (+1/0) is shallow: no deeper state of its electron was found, and a hydrogen-like model with a calculated band mass of 0.55 free-electron masses binds it by under 0.01 eV. No negative state was found to be stable in the gap.", "Counting from the valence-band top, the study from r²SCAN's energies, in HSE06's gap of 3.75 eV on r²SCAN's structure, has (+1/0) shallow, under 0.01 eV from the conduction-band bottom by a hydrogen-like model.", "At a charge of +1, it has 12 O at 2.43 to 3.02 Å, where Sr had 12 O at 2.52 to 3.03 Å.", "In HSE06 some of the charge is in a band at a charge of 0, so that state is left out.", "The defect's own relaxation in HSE06 gained 0.01 eV at +1.", "These further numbers aren't settled. A state at a charge of 0 isn't counted, since some of the charge is in a band. If it is counted, then by HSE06's own states, at +1 and 0, (+1/0) lies 0.03 eV inside the conduction band. The energy of so spread an electron depends on the cell. At its one k-point, the perfect crystal's lowest empty level lies 0.28 eV above the conduction-band bottom, and the electron gains up to 0.08 eV by exchange with itself.", "A shallow level's depth isn't the hybrid's own, since the model takes its mass and permittivity from the study in r²SCAN. In such a compound of Bi and Ta, HSE06's gap may be too wide as well as too narrow, and the levels' depths err with it.", "The remaining notes are on the crystal's structure and ground state.", "Without spin–orbit coupling, a wide gap in r²SCAN of an oxide of Bi is typically within about 10% of the measured edge of absorption."]}, "run_times": {"this_property": ["Our DFT code, r²SCAN single point (28 atoms, 36 k-points): 13 s on 4 vCPUs (AMD EPYC).", "Our DFT code, HSE06 single point with band energies (28 atoms, 36 k-points, bands at 3 k-points): 3.7 min on 16 vCPUs (AMD EPYC).", "Our DFT code, r²SCAN single point with band energies (28 atoms, 72 k-points, bands at 4 k-points): 10 s on 16 vCPUs (AMD EPYC).", "Our DFT code, r²SCAN DFPT Γ-point phonons, permittivity and Born charges with their ground state (28 atoms, 48 k-points, further k-points of its own for the field's response): 2.9 min on 16 vCPUs (AMD EPYC).", "pydefect, finite-size charge corrections, 20 runs: 2 to 3 s each on 4 vCPUs, summing to 44 s.", "Its runs, timed or not, include those on the perfect crystal, and the semilocal search for the defect's structures."]}}